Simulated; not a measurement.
{"formula": "Cu2Ti3O8", "space_group": "C2/m", "property": "Bader charges", "method": {"name": "r²SCAN, with Bader's analysis of the density", "program": "our DFT code", "known_error": "In our tests on over 100 crystals, our DFT code's and VASP's mean charges of an element differed by 0.01 e in the median, and by about 0.3 e at most, in perchlorates, where our DFT code's match a calculation with all the electrons."}, "notes": ["Sites are numbered by element in the order of the structure's list, and are given only where an element's atoms differ by 0.05 e or more.", "A Bader charge is not an oxidation state: in a salt it's usually smaller, and in an alloy it also counts how the atoms share the space.", "Our own script averages the atoms' charges, and gives any maximum of the density on a bond between two like atoms of a non-metal or metalloid to those atoms.", "The remaining notes are on the crystal's structure and ground state.", "r²SCAN can choose the wrong magnetic order, or give one to a crystal that really has none."], "caution": "The crystal's structure or ground state is in some doubt; see the notes after the results.", "structure": {"cell": {"a": 9.652, "b": 5.802, "c": 5.111, "beta": 99.85}, "sites": [["Cu", "4i", 0.2796, 0, 0.9474], ["Ti", "2a", 0, 0, 0], ["Ti", "4h", 0, 0.263, 0.5], ["O", "4i", 0.099, 0, 0.3549], ["O", "4i", 0.3956, 0, 0.62], ["O", "8j", 0.1223, 0.2313, 0.8633]], "relaxed_in": "r²SCAN", "starting_structure": "a calculated one from the Open Quantum Materials Database"}, "values": {"mean_charges_e": {"Cu": 1.25, "Ti": 2.3, "O": -1.18}, "charges_of_unlike_sites_e": {"O1": -1.21, "O2": -1.13, "O3": -1.19}, "mean_basin_volumes_Å3": {"Cu": 9.9, "Ti": 6.8, "O": 12.6}}, "ground_state": {"method": "r²SCAN", "program": "our DFT code", "energy_above_hull_meV_per_atom": 92, "magnetic_order": "antiferromagnetic"}, "notes_on_the_results": {"notes": ["The remaining notes are on the crystal's structure and ground state.", "Without a U, the gap in r²SCAN of a compound with moments on an open d shell can be several times too narrow."]}, "run_times": {"this_property": ["Our DFT code, r²SCAN single point with Bader charges (13 atoms, 288 k-points, spin-polarised): 34 s on 16 vCPUs (AMD EPYC)."]}}